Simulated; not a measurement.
{"formula": "LiY(BH4)4", "space_group": "P-42m", "property": "electric field gradients and quadrupole couplings", "method": {"name": "r²SCAN+rVV10", "program": "dft", "known_error": "In our tests on 74 crystals, 83 quadrupole couplings of various elements lay typically 10% from the measured ones, and within 25% four times in five, though small ones can be far off."}, "notes": ["The gradients are for atoms at rest. Vzz is the tensor's principal value of largest size. A coupling is the size of eQVzz/h, for the isotope's tabulated quadrupole moment Q (Stone, IAEA, INDC(NDS)-0833, 2021). A site's number counts its element's sites in the structure's order.", "Our tests had no ²H.", "The remaining notes are on the crystal's structure and ground state.", "The gap in r²SCAN+rVV10 is typically 20 to 30% too narrow, by our tests."], "structure": {"cell": {"a": 6.127, "c": 5.538}, "sites": [["Li", "1a", 0, 0, 0], ["Y", "1d", 0.5, 0.5, 0], ["B", "4n", 0.2517, 0.2517, 0.2197], ["H", "4n", 0.131, 0.131, 0.3258], ["H", "4n", 0.2344, 0.2344, 0.9974], ["H", "8o", 0.2131, 0.4442, 0.2664]], "relaxed_in": "r²SCAN+rVV10", "starting_structure": "a calculated one from the Materials Project"}, "values": {"sites": {"Li": {"Vzz_1e21_V_per_m2": 0.0}, "Y": {"Vzz_1e21_V_per_m2": 4.75, "asymmetry": 0.0}, "B": {"Vzz_1e21_V_per_m2": -0.76, "asymmetry": 0.65, "Vzz_axis": "towards a neighbouring H", "isotope": "11B", "quadrupole_coupling_size_MHz": 0.745, "highest_NQR_line_MHz": 0.398}, "H1": {"Vzz_1e21_V_per_m2": 1.93, "asymmetry": 0.09, "isotope": "2H", "quadrupole_coupling_size_MHz": 0.133, "highest_NQR_line_MHz": 0.103}, "H2": {"Vzz_1e21_V_per_m2": 1.51, "asymmetry": 0.4, "isotope": "2H", "quadrupole_coupling_size_MHz": 0.105, "highest_NQR_line_MHz": 0.089}, "H3": {"Vzz_1e21_V_per_m2": 1.64, "asymmetry": 0.18, "isotope": "2H", "quadrupole_coupling_size_MHz": 0.113, "highest_NQR_line_MHz": 0.09}}}, "ground_state": {"method": "r²SCAN+rVV10", "program": "dft", "energy_above_hull_meV_per_atom": 15, "magnetic_order": "none"}, "notes_on_the_results": {"notes": ["By Löwdin's projections, B's p orbital along the axis of Vzz holds 1.04 electrons, and the two across it 0.87 each on average. These counts move charge from anions to cations, so they compare only between sites with like neighbours, and to about 0.03 electron. In our tests an imbalance of under 0.2 electron followed the gradient poorly.", "At Li, Vzz is under 0.005 in size, and is counted as zero."]}, "run_times": {"this_property": ["r²SCAN+rVV10 single point with electric field gradients (22 atoms, 180 k-points): 13 s on 4 vCPUs (AMD EPYC).", "r²SCAN+rVV10 single point (22 atoms, 180 k-points): 13 s on 4 vCPUs (AMD EPYC).", "Together these used 1.7 vCPU-minutes."]}}